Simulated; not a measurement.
{"formula": "Y5Co2O12", "space_group": "P1", "property": "electronic permittivity and Born charges", "method": {"name": "HSE06 perturbation theory, with the ions held, on the structure from r²SCAN+U (U = 2.3 eV on Co), in its magnetic order", "program": "dft", "known_error": "In our tests of HSE06 on 15 magnetic insulators, beside four in which it gave no value or didn't finish, the electronic permittivity was typically 6% from the measured one, and no crystal's mean error was much over 10%, except in two compounds of Eu, whose values were 20 and 51% too high."}, "notes": ["The indices and the reflectance, at normal incidence, hold well below the gap and above the vibrations, and the polarisability is by Clausius and Mossotti's relation. A single permittivity is a mean over directions, and the single index and the reflectance follow from the mean electronic permittivity. The principal indices are listed lowest first, and the birefringence is their spread.", "Tensors have x along a and y in the plane of a and b, and a Born tensor is that of the atom at its site's listed position, with a row for each direction of the field. An element's sites are numbered in the structure's order.", "The structure's stability wasn't tested in HSE06.", "The remaining notes are on the crystal's structure and ground state.", "In our tests on oxides, the gap in r²SCAN with a U missed measured ones by 0.5 eV on average, and was about as often too wide as too narrow.", "r²SCAN+U can choose the wrong magnetic order, or give one to a crystal that really has none.", "With a U, an order of the d orbitals can distort a crystal far more than it really does."], "caution": "Some of these results are doubtful; see the notes after them.", "structure": {"cell": {"a": 5.716, "b": 6.695, "c": 7.147, "alpha": 105.46, "beta": 90.1, "gamma": 115.22}, "sites": [["Y", "1a", 0, 0, 0], ["Y", "1a", 0.0016, 0.9947, 0.4781], ["Y", "1a", 0.3071, 0.6119, 0.1426], ["Y", "1a", 0.6125, 0.2241, 0.2872], ["Y", "1a", 0.617, 0.227, 0.809], ["Co", "1a", 0.0725, 0.611, 0.6441], ["Co", "1a", 0.5601, 0.6114, 0.6429], ["O", "1a", 0.2084, 0.9223, 0.7202], ["O", "1a", 0.2103, 0.9157, 0.2185], ["O", "1a", 0.3107, 0.6131, 0.8162], ["O", "1a", 0.3143, 0.6094, 0.4739], ["O", "1a", 0.404, 0.3051, 0.065], ["O", "1a", 0.4091, 0.2916, 0.566], ["O", "1a", 0.7107, 0.918, 0.2212], ["O", "1a", 0.7282, 0.9311, 0.7217], ["O", "1a", 0.8115, 0.6118, 0.8172], ["O", "1a", 0.8155, 0.611, 0.4668], ["O", "1a", 0.8972, 0.3001, 0.5657], ["O", "1a", 0.9067, 0.308, 0.0683]], "relaxed_in": "r²SCAN+U (U = 2.3 eV on Co)", "starting_structure": "a guess, made by putting other elements into another crystal's structure, and relaxing or resizing it with learned potentials"}, "values": {"electronic_permittivity": 5.44, "refractive_index": 2.33, "principal_refractive_indices": [2.066, 2.318, 2.582], "birefringence": 0.515, "reflectance_below_the_gap": 0.16, "electronic_polarisability_Å3_per_formula_unit": 33.7, "electronic_permittivity_tensor": [[6.66, -0.01, 0.04], [-0.01, 5.27, 0.32], [0.04, 0.32, 4.37]], "born_charges_e": [{"site": "Y1", "mean": 3.64, "tensor": [[3.76, -0.23, -0.22], [-0.19, 2.99, 0.92], [-0.01, 0.25, 4.16]]}, {"site": "Y2", "mean": 4.03, "tensor": [[3.56, -0.04, 0.14], [-0.23, 5.04, -0.73], [-0.12, -0.21, 3.5]]}, {"site": "Y3", "mean": 4.38, "tensor": [[3.53, -0.05, 0.18], [0, 4.76, -0.01], [0.01, 0.04, 4.84]]}, {"site": "Y4", "mean": 3.65, "tensor": [[3.74, 0.17, 0.21], [0.2, 3.0, 0.92], [0.04, 0.29, 4.22]]}, {"site": "Y5", "mean": 4.01, "tensor": [[3.58, 0.12, -0.16], [0.21, 5.0, -0.68], [0.12, -0.22, 3.45]]}, {"site": "Co1", "mean": 4.71, "tensor": [[6.89, 0.01, 0], [-0.04, 4.85, 0.83], [0.16, 0.81, 2.39]]}, {"site": "Co2", "mean": 3.68, "tensor": [[6.48, -0.16, 0.51], [-0.05, 3.44, 0.77], [0.09, 0.75, 1.13]]}, {"site": "O1", "mean": -2.31, "tensor": [[-1.64, 0.79, 0.25], [-0.11, -3.76, -0.62], [-0.06, -0.65, -1.54]]}, {"site": "O2", "mean": -2.53, "tensor": [[-2.55, 0.17, 0.06], [0.15, -2.48, -0.22], [0.08, 0, -2.56]]}, {"site": "O3", "mean": -2.18, "tensor": [[-3.5, 0.3, -1.07], [0.12, -0.75, 0.52], [-0.49, 0.51, -2.28]]}, {"site": "O4", "mean": -2.24, "tensor": [[-3.89, -0.15, 0.58], [-0.07, -0.77, 0.45], [0.33, 0.43, -2.05]]}, {"site": "O5", "mean": -2.64, "tensor": [[-2.84, 0.33, 0.2], [0.11, -2.49, -0.25], [0.05, 0.04, -2.59]]}, {"site": "O6", "mean": -2.32, "tensor": [[-1.94, 0.19, -0.12], [-0.27, -3.42, -0.37], [-0.09, -0.58, -1.59]]}, {"site": "O7", "mean": -2.64, "tensor": [[-2.83, -0.33, -0.22], [-0.11, -2.48, -0.25], [-0.08, 0.01, -2.62]]}, {"site": "O8", "mean": -2.31, "tensor": [[-1.93, -0.11, -0.08], [0.29, -3.42, -0.43], [0.07, -0.6, -1.59]]}, {"site": "O9", "mean": -2.05, "tensor": [[-3.1, 0.06, -0.06], [-0.01, -1.66, -0.01], [0.03, -0.05, -1.38]]}, {"site": "O10", "mean": -2.03, "tensor": [[-3.09, -0.09, 0.12], [0.02, -1.65, -0.01], [-0.08, -0.05, -1.37]]}, {"site": "O11", "mean": -2.32, "tensor": [[-1.64, -0.81, -0.22], [0.12, -3.73, -0.6], [0, -0.81, -1.59]]}, {"site": "O12", "mean": -2.53, "tensor": [[-2.56, -0.16, -0.1], [-0.15, -2.49, -0.22], [-0.05, 0.02, -2.53]]}]}, "ground_state": {"method": "r²SCAN+U", "program": "dft", "energy_above_hull_meV_per_atom": 22, "magnetic_order": "antiferromagnetic"}, "notes_on_the_results": {"notes": ["Where the gap without exact exchange is narrow or closed, as it is here, HSE06's electronic permittivity can be far off.", "The remaining notes are on the crystal's structure and ground state.", "The crystal's structure is within 0.1 Å of space group C2.", "The crystal's relaxation began in space group C2/m with 19 atoms in the primitive cell, and didn't keep that symmetry."]}, "run_times": {"this_property": ["HSE06 single point (38 atoms, 24 k-points, spin-polarised): 3.4 h on 16 vCPUs (Intel Xeon).", "HSE06 DFPT permittivity and Born charges with their ground state (38 atoms, 24 k-points, further k-points of its own for the field's response, spin-polarised): 36 min on 32 vCPUs (AMD EPYC).", "Together these used 74 vCPU-hours."]}}